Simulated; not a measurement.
{"formula": "YAgSeS", "space_group": "P2_1", "property": "electronic permittivity and Born charges", "method": {"name": "HSE06 perturbation theory, with the ions held, on the structure from r²SCAN", "program": "dft", "known_error": "In our tests of HSE06 on 19 crystals without moments, the electronic permittivity was typically 2% from the measured one, and at worst 35% too low."}, "notes": ["The indices and the reflectance, at normal incidence, hold well below the gap and above the vibrations, and the polarisability is by Clausius and Mossotti's relation. A single permittivity is a mean over directions, and the single index and the reflectance follow from the mean electronic permittivity. The principal indices are listed lowest first, and the birefringence is their spread.", "Tensors have x along a and y in the plane of a and b, and a Born tensor is that of the atom at its site's listed position, with a row for each direction of the field.", "The structure's stability wasn't tested in HSE06.", "The remaining notes are on the crystal's structure and ground state.", "r²SCAN puts Cu's and Ag's filled d levels too high, so such a compound's gap is typically 0.6 to 1.1 eV too narrow, and can close."], "caution": "Some of these results are doubtful; see the notes after them.", "values": {"electronic_permittivity": 6.9, "refractive_index": 2.63, "principal_refractive_indices": [2.546, 2.662, 2.67], "birefringence": 0.124, "reflectance_below_the_gap": 0.201, "electronic_polarisability_Å3_per_formula_unit": 14.7, "electronic_permittivity_tensor": [[6.48, 0, -0.04], [0, 7.13, 0], [-0.04, 0, 7.08]], "born_charges_e": [{"site": "Ag", "mean": 0.99, "tensor": [[0.79, -0.01, 0.02], [0, 1.1, 0.08], [0.02, -0.08, 1.09]]}, {"site": "Y", "mean": 4.2, "tensor": [[4.32, -0.02, -0.1], [-0.02, 4.14, 0.17], [-0.05, 0.18, 4.15]]}, {"site": "Se", "mean": -2.5, "tensor": [[-2.46, 0.07, 0.09], [0.1, -2.51, -0.77], [0.12, -0.73, -2.52]]}, {"site": "S", "mean": -2.7, "tensor": [[-2.65, 0, -0.01], [-0.09, -2.73, -0.8], [-0.08, -0.82, -2.73]]}]}, "structure": {"cell": {"a": 4.185, "b": 6.666, "c": 6.667, "beta": 91.06}, "sites": [["Ag", "2a", 0.0009, 0, 0.2519], ["Y", "2a", 0.2267, 0.4922, 0.2648], ["Se", "2a", 0.2782, 0.1967, 0.9499], ["S", "2a", 0.261, 0.7945, 0.5489]], "relaxed_in": "r²SCAN", "starting_structure": "a calculated one from the Open Quantum Materials Database"}, "ground_state": {"method": "r²SCAN", "program": "dft", "energy_above_hull_meV_per_atom": 20, "magnetic_order": "none"}, "notes_on_the_results": {"notes": ["Those differ slightly, which adds to the error of any difference between the runs, and can by itself fail a check.", "The field's k-mesh was a little too coarse. So HSE06's response is corrected by two thirds of the change that r²SCAN shows from that mesh to a converged one, since HSE06's electronic permittivity changed by about that share in our tests. Uncorrected, the mean electronic permittivity is 6.75.", "Where the gap without exact exchange is narrow or closed, as it is here, HSE06's electronic permittivity can be far off."]}, "run_times": {"this_property": ["HSE06 single point (8 atoms, 48 k-points): 20 s on 16 vCPUs (AMD EPYC).", "HSE06 DFPT permittivity and Born charges with their ground state (8 atoms, 48 k-points): 11 min on 16 vCPUs (AMD EPYC).", "r²SCAN DFPT permittivity and Born charges with their ground state (8 atoms, 48 k-points): 77 s on 16 vCPUs (Intel Xeon).", "r²SCAN DFPT permittivity and Born charges with their ground state (8 atoms, 128 k-points, further k-points of its own for the field's response): 32 s on 16 vCPUs (AMD EPYC).", "Together these used 3.6 vCPU-hours."]}}